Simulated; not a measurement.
{"formula": "La4CrOS6", "space_group": "Cm", "property": "piezoelectric response", "method": {"name": "r²SCAN, from the Berry phases and stresses of strained cells, the Born charges and the vibrations at Γ, at 0 K", "program": "dft", "known_error": "In our tests of r²SCAN on three crystals like wurtzite, d₃₃ was 2 to 20% from the measured one, and a soft crystal's coefficients, or those whose electrons' and atoms' parts largely cancel, can be much further off; none of those tests was on a magnet."}, "notes": ["The remaining notes are on the crystal's structure and ground state.", "r²SCAN can choose the wrong magnetic order, or give one to a crystal that really has none.", "r²SCAN puts the magnetic metals Cr, Fe and Co too low in energy beside many of their compounds, so this crystal's energy above the hull may be too high."], "caution": "The crystal's structure or ground state is in some doubt; see the notes after the results.", "values": {"largest_longitudinal_e_C_per_m2": null, "largest_longitudinal_d_pC_per_N": null, "largest_shear_d_pC_per_N": null, "size_of_hydrostatic_d_pC_per_N": null, "largest_longitudinal_g_mV_m_per_N": null, "largest_thickness_coupling_k2_percent": null, "largest_shear_thickness_coupling_k2_percent": null, "largest_clamped_film_e31f_C_per_m2": null, "largest_harvesting_figure_GPa": null, "e_C_per_m2": null, "d_pC_per_N": null}, "structure": {"cell": {"a": 16.505, "b": 9.488, "c": 6.832, "beta": 92.08}, "sites": [["La", "2a", 0, 0, 0], ["La", "2a", 0.1329, 0, 0.4745], ["La", "2a", 0.472, 0, 0.9757], ["La", "2a", 0.6052, 0, 0.5129], ["La", "4b", 0.2062, 0.2025, 0.0105], ["La", "4b", 0.4031, 0.2068, 0.5052], ["Cr", "2a", 0.7992, 0, 0.6716], ["Cr", "2a", 0.8016, 0, 0.1741], ["O", "2a", 0.1379, 0, 0.1301], ["O", "2a", 0.4704, 0, 0.6307], ["S", "2a", 0.2708, 0, 0.7295], ["S", "2a", 0.3356, 0, 0.2245], ["S", "2a", 0.6804, 0, 0.9321], ["S", "2a", 0.9247, 0, 0.3815], ["S", "4b", 0.0382, 0.2934, 0.2317], ["S", "4b", 0.0675, 0.2056, 0.729], ["S", "4b", 0.2436, 0.3217, 0.4196], ["S", "4b", 0.3615, 0.3225, 0.8951]], "relaxed_in": "r²SCAN", "starting_structure": "a guess, made by putting other elements into a known structure and scaling its cell"}, "ground_state": {"method": "r²SCAN", "program": "dft", "energy_above_hull_meV_per_atom": 31, "magnetic_order": "ferrimagnetic"}, "notes_on_the_results": {"notes": ["No reliable coefficients were found. A vibration at Γ is imaginary, at 73i cm⁻¹, so in r²SCAN the crystal would distort, unless zero-point motion or heat holds it. The response to a strain is given only at a minimum. That vibration's kinetic energy is 75% S and 19% La. Moving the atoms along the vibration at 73i cm⁻¹ would lower the space group to P1.", "The remaining notes are on the crystal's structure and ground state.", "The crystal's relaxation began in space group P6_3mc with 24 atoms in the primitive cell, and didn't keep that symmetry.", "Its opposed Cr moments are equal, as in an antiferromagnet, and it counts as ferrimagnetic only because no symmetry relates their sites.", "Against the structure on which the magnetic orders were first compared, the lowest one's relaxation strains the crystal by up to 2.1% and shifts atoms by up to 0.18 Å.", "Without a U, the gap in r²SCAN of a compound with moments on an open d shell can be several times too narrow."]}, "run_times": {"this_property": ["r²SCAN finite-difference Γ-point phonons with their ground state (24 atoms, 80 k-points, spin-polarised): 1.9 h on 16 vCPUs (Intel Xeon).", "r²SCAN single point with Berry-phase polarisation, 85 runs (24 atoms, 96 k-points, spin-polarised): 35 s to 3.2 min each on 16 vCPUs, summing to 2.2 h.", "HSE06 single point (24 atoms, 18 k-points, spin-polarised): 1.7 min on 16 vCPUs (Intel Xeon).", "HSE06 DFPT permittivity and Born charges with their ground state (24 atoms, 18 k-points, further k-points of its own for the field's response, spin-polarised): 15 min on 32 vCPUs (Intel Xeon).", "Together these used 75 vCPU-hours."]}}